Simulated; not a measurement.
{"formula": "FeV2Te4", "space_group": "C2/m", "property": "relaxed structure and formation energy", "method": {"name": "r²SCAN", "program": "dft", "known_error": "On magnetic metals in our tests, it missed measured formation enthalpies by 0.08 eV per atom and volumes by 2% on average. Its competing phases and elements may have used any of our builds. Put on one zero, their energies agreed within 0.13 meV per atom in nine of ten, but about one magnetic run in fifty ended in another state."}, "notes": ["A learned potential took the relaxation's first steps, and DFT finished it. No distortion of lower symmetry was looked for, except any that an order of spins or orbitals brings, so the crystal may be unstable against one.", "The values with spin–orbit coupling rest on a further run, with no atom moved and the spins started along c. All the others leave it out.", "The hull is built from a list of measured and predicted phases of these elements, in the same method. Most of those were relaxed by a learned potential and then loosely by DFT, which in a few left the potential's cell as it was.", "In our tests the cohesive energies of 22 transition metals missed by 0.4 eV per atom on average, and a compound carries its elements' errors in proportion.", "The states at the Fermi level are averaged over about 0.1 eV.", "A label such as Te1 counts that element's sites, in the structure's order.", "The formation energy is relative to ferromagnetic bcc Fe, bcc V and trigonal Te.", "The relaxed crystal is itself among the listed phases, one from the Materials Project.", "r²SCAN can give a metal moments that are too large, or that the real one lacks, and can choose the wrong order.", "r²SCAN puts the magnetic metals Cr, Fe and Co too low in energy beside many of their compounds, so this crystal's energy above the hull may be too high."], "caution": "Some of these results are doubtful; see the notes after them.", "values": {"formation_energy_eV_per_atom": -0.395, "energy_above_hull_meV_per_atom": 68, "cohesive_energy_eV_per_atom": 3.69, "band_gap_eV": 0.0, "states_at_fermi_level_per_eV_per_atom": 0.32, "unenhanced_sommerfeld_coefficient_mJ_per_K2_per_mol_of_atoms": 0.76, "density_g_per_cm3": 6.55, "volume_Å3_per_atom": 24.2, "magnetic_order": "ferromagnetic", "kind_of_order_is_decided_in_this_method": false, "net_moment_μB_per_formula_unit": 7.94, "formation_energy_with_spin_orbit_eV_per_atom": -0.389, "band_gap_with_spin_orbit_eV": 0.0, "states_at_fermi_level_with_spin_orbit_per_eV_per_atom": 0.3, "dimensions_of_bonding": 3, "is_polar": false, "nearest_neighbours_Å": {"V–Te": 2.66, "Fe–Te": 2.73}, "neighbours": {"Fe": "6 Te (2 at 2.73 and 4 at 2.84 Å) and 2 V at 3.13 Å [FeTe₆ octahedron]", "V": "6 Te at 2.66 to 2.94 Å and 1 Fe at 3.13 Å [VTe₆ octahedron, uneven bonds, angles 79 to 100°]", "Te1": "3 V (1 at 2.66 and 2 at 2.74 Å) and 1 Fe at 2.73 Å", "Te2": "3 V (2 at 2.83 and 1 at 2.94 Å) and 2 Fe at 2.84 Å"}, "shortest_distances_of_other_pairs_Å": {"V–V": 3.46, "Fe–Fe": 3.99}, "lowest_mixture_of_other_formulas": [{"formula": "VTe2", "space_group": "Pa-3", "share_of_atoms": 0.857, "formation_energy_eV_per_atom": -0.54, "structure_is_by_analogy": true}, {"formula": "Fe", "share_of_atoms": 0.143}], "energy_above_that_mixture_meV_per_atom": 68}, "structure": {"cell": {"a": 14.235, "b": 3.995, "c": 6.814, "beta": 119.05}, "sites": [["Fe", "2a", 0, 0, 0], ["V", "4i", 0.2506, 0, 0.2081], ["Te", "4i", 0.1124, 0, 0.7698], ["Te", "4i", 0.3638, 0, 0.7017]], "relaxed_in": "r²SCAN", "before_relaxation": {"source": "a calculated one from the Alexandria database", "space_group": "C2/m", "cell": {"a": 13.74, "b": 3.913, "c": 6.822, "beta": 119.5}, "sites": [["Fe", "2a", 0, 0, 0], ["V", "4i", 0.2477, 0, 0.2059], ["Te", "4i", 0.1083, 0, 0.7668], ["Te", "4i", 0.3652, 0, 0.6973]]}}, "notes_on_the_results": {"notes": ["Through its 6 Te, Fe shares faces with 2 V, edges with 2 Fe, and corners with 12 V. Through its 6 Te, V shares a face with 1 Fe, edges with 6 V, and corners with 6 Fe.", "Another structure of this formula, one from the Materials Project in space group Cm, lies 2 meV per atom above the crystal, which counts as a tie, and has nearly the same volume.", "The magnetic order is undecided, since the lowest states are too close to rank with confidence."]}, "run_times": {"relaxation_and_ground_state": ["The learned potential PET-OMat, first guess at the structure, which DFT may not use (7 atoms): 8 s on 4 vCPUs (AMD EPYC).", "r²SCAN single point, 8 runs (7 atoms): from 13 s (60 k-points, spin-polarised) to 29 s (240 k-points, spin-polarised, light settings) on 4 vCPUs, summing to 3.0 min.", "r²SCAN single point, 17 runs (spin-polarised): from 8 s (14 atoms, 100 k-points, light settings) to 67 s (14 atoms, 320 k-points) on 16 vCPUs (AMD EPYC), summing to 5.5 min.", "r²SCAN relaxation, 7 runs (spin-polarised): from 23 s (7 atoms, 240 k-points, 7 steps) to 52 s (14 atoms, 120 k-points, 6 steps) on 16 vCPUs (AMD EPYC), summing to 3.9 min.", "r²SCAN single point with band energies (7 atoms, 640 k-points, bands at 372 k-points, spin-polarised): 30 s on 16 vCPUs (AMD EPYC).", "r²SCAN single point with density of states (7 atoms, 135 k-points, 1,080-point k-mesh for the density of states, spin-polarised): 14 s on 16 vCPUs (AMD EPYC).", "r²SCAN+SOC single point with density of states (7 atoms, 135 k-points, 1,080-point k-mesh for the density of states): 50 s on 16 vCPUs (AMD EPYC).", "Together these used 3.1 vCPU-hours."]}}